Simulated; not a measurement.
{"formula": "Hf3GeO8", "space_group": "I-42m", "property": "doping limits", "method": {"name": "r²SCAN supercells of the charged native defects, at one k-point, corrected for their size, and set against HSE06's band edges", "program": "VASP 6.6.1, with our DFT code for the band edges and the permittivity, and pydefect 0.10.1 for the correction", "known_error": "Where two crystals' limits differed by 0.75 eV or more, the one with the lower value had reached the higher measured carrier density in 26 of 26 p-type pairs, mostly against three oxides, and 36 of 47 n-type ones, and in wide gaps the limits can be too hopeful by 0.7 eV or more."}, "notes": ["The limits are from vacancies of Hf, Ge and O; the vacancy of a whole GeO₄ ion; interstitial Hf, Ge and O; the antisites O on Hf, O on Ge, Hf on O, Ge on O and Ge on Hf. Net charges are in brackets, with any spin. With its electrons paired, each is taken at its usual charges, or, if it has none, at growing charges of both signs, up to one that is too great for it, and beyond 4 only as far as its ions' full charges lead. Unpaired electrons are tried where one of those states has a level for them. A listed state needn't be the defect's stable one anywhere in the gap, and at a high charge may include carriers that the host traps beside it. No molecular ion was calculated as an interstitial. The supercell has 60 atoms, and its images lie 9.5 Å apart. There, at one mean-value k-point, away from Γ, VASP relaxed 125 defect structures with PBEsol, and then, with r²SCAN, each defect's best at each charge that it held. A relaxation stops, often at its first step in the second functional, once it is predicted to gain under 4 meV more in the first or 8 meV in the second, and that gain is counted. One that runs out of steps may have up to 50 meV left. The size correction (after Kumagai and Oba) uses a static permittivity of 15 to 26 by axis.", "A limit is the Fermi level at which the first of these native defects costs nothing, and says nothing of whether a dopant dissolves or is shallow.", "The remaining notes are on the crystal's structure and ground state.", "The gap in r²SCAN is typically 20 to 30% too narrow, by our tests."], "caution": "Some of these results are doubtful; see the notes after them.", "structure": {"cell": {"a": 4.984, "c": 10.442}, "sites": [["Hf", "2a", 0, 0, 0], ["Hf", "4d", 0, 0.5, 0.25], ["Ge", "2b", 0, 0, 0.5], ["O", "8i", 0.1966, 0.1966, 0.1599], ["O", "8i", 0.2148, 0.2148, 0.4113]], "relaxed_in": "r²SCAN", "starting_structure": "a calculated one from the Materials Project"}, "values": {"host_band_gap_eV": 6.38, "p_type_limit_above_valence_band_eV": 1.56, "n_type_limit_below_conduction_band_eV": 2.05, "growth_for_these_limits": "the best for each doping"}, "ground_state": {"method": "r²SCAN", "program": "our DFT code", "energy_above_hull_meV_per_atom": 12, "magnetic_order": "none"}, "notes_on_the_results": {"notes": ["Aligned by the mean electrostatic potential, HSE06's valence-band top lies 0.73 eV below r²SCAN's, and its conduction-band bottom 0.47 eV above r²SCAN's, whose gap is 5.18 eV with the supercell's settings. These values leave out spin–orbit coupling, which narrows the ground state's gap by 0.04 eV. HSE06 can make a gap this wide too narrow, and both limits too hopeful. In our tests the limits were up to 0.7 eV too hopeful in main-group oxides and nitrides, and the gaps fell shortest in salts, while those of titanates and a tantalate were about right. The chemical potentials are bounded by the crystal's competing phases, calculated in our DFT code with r²SCAN at 0 K, and by O₂ at 1000 K and 1 bar, with free energies from CODATA and the NIST-JANAF tables. Any lower form of its own formula is ignored. These energies put the crystal 12 meV per atom above its competing phases of other formulas, which is within the functional's error, so it is taken as level with them, which narrows the chemical potentials' range or fixes them.", "p-type limit: 1.56 eV, counted from the valence-band top into the gap. With the Fermi level there, the GeO₄ vacancy (4+) costs nothing. This is with chemical potentials, counted from the elements at 0 K, of −9.21 eV for Hf, −3.36 eV for Ge and −1.10 eV for O, in equilibrium with O₂ gas at 1000 K and 1 bar, solid HfO₂ from the Materials Project and solid HfGeO₄ from the Materials Project.", "In that growth, with the Fermi level at the valence-band top, the formation energies, in the order in which the donors would pin it, are −6.24 eV for the GeO₄ vacancy (4+), −2.59 eV for the O vacancy (2+), −5.73 eV for the GeO₄ vacancy (5+, spin 1/2), −5.22 eV for Ge on O (6+), −3.28 eV for interstitial Ge (4+), −3.79 eV for Hf on O (6+), −2.91 eV for Ge on O (5+, spin 1/2), −1.39 eV for interstitial Hf (4+), −1.18 eV for Ge on O (4+), −1.02 eV for Hf on O (5+, spin 1/2), 0.54 eV for Hf on O (4+), 1.25 eV for interstitial Ge (3+, spin 1/2), 1.57 eV for interstitial Hf (3+, spin 1/2), 0.73 eV for the O vacancy (+, spin 1/2), 2.67 eV for Ge on O (3+, spin 1/2), 3.79 eV for Hf on O (3+, spin 1/2), 4.04 eV for interstitial Ge (2+), 4.36 eV for Ge on O (2+), 7.43 eV for Hf on O (2+), 7.56 eV for O on Hf (2+), 8.25 eV for O on Ge (2+), 6.56 eV for O on Ge (+, spin 1/2), 7.94 eV for interstitial Ge (+, spin 1/2), 8.37 eV for O on Hf (+, spin 1/2), 8.90 eV for Ge on O (+, spin 1/2) and 11.98 eV for Hf on O (+, spin 1/2). Where a defect costs more at a greater charge, by these energies it never takes that charge with the Fermi level in the gap. For a lower form of Hf on O (6+) there is only a rough estimate from PBEsol, by which it would pin the Fermi level later. Around the GeO₄ vacancy (4+), its 12 nearest Hf (at first 3.52 to 3.61 Å away) move by up to 0.2 Å outwards, counted from where the ion's middle was.", "n-type limit: 2.05 eV, counted from the conduction-band bottom into the gap. With the Fermi level there, the Hf vacancy (4−) costs nothing. This is with chemical potentials, counted from the elements at 0 K, of −5.84 eV for Hf, 0.00 eV for Ge and −2.78 eV for O, in equilibrium with elemental Ge, solid HfO₂ from the Materials Project and solid HfGeO₄ from the Materials Project.", "In that growth, with the Fermi level at the conduction-band bottom, the formation energies, in the order in which the acceptors would pin it, are −8.18 eV for the Hf vacancy (4−), −7.74 eV for the Ge vacancy (4−), −11.32 eV for O on Hf (6−), −8.83 eV for the Hf vacancy (5−, spin 1/2), −10.35 eV for O on Ge (6−), −3.14 eV for Ge on Hf (2−), −6.93 eV for O on Hf (5−, spin 1/2), −2.67 eV for interstitial O (2−), −6.06 eV for O on Ge (5−, spin 1/2), −3.08 eV for the Ge vacancy (3−, spin 1/2), −3.71 eV for O on Hf (4−), −3.49 eV for O on Ge (4−), −0.66 eV for Ge on Hf (−, spin 1/2), 0.25 eV for O on Ge (3−, spin 1/2), 0.44 eV for O on Hf (3−, spin 1/2), 0.92 eV for Ge on O (4−), 2.73 eV for Ge on O (3−, spin 1/2), 1.46 eV for interstitial O (−, spin 1/2), 3.29 eV for Ge on O (2−), 3.62 eV for O on Ge (2−), 4.32 eV for O on Hf (2−), 7.22 eV for Hf on O (3−, spin 1/2), 8.23 eV for Hf on O (2−), 5.24 eV for Ge on O (−, spin 1/2), 7.95 eV for O on Ge (−, spin 1/2), 8.80 eV for O on Hf (−, spin 1/2) and 10.22 eV for Hf on O (−, spin 1/2). For O on Hf (7−) and Hf on O (4−) there is only a rough estimate from PBEsol, by which each would pin the Fermi level later. Around the Hf vacancy (4−), its 8 nearest O (at first 2.17 to 2.21 Å away) move about 0.25 Å outwards.", "O on Hf (4+), O on Hf (3+), O on Ge (4+) and O on Ge (3+) are left out, since each doesn't hold that charge here, and takes electrons from the valence band or from distant atoms. O on Ge (7−) is left out, since it doesn't hold that charge here, and gives electrons to the conduction band or to distant atoms. Whether a defect holds a charge was tested only in PBEsol or r²SCAN, so a state that is left out might be held with the Fermi level between r²SCAN's band edge and HSE06's. A hole or an electron in a wide orbital that is made of a band's own states is taken to move with that band's edge from r²SCAN to HSE06. The formation energies above include that change, which is 0.73 eV for the GeO₄ vacancy (5+, spin 1/2) and 1.46 eV for O on Ge (2+)."]}, "run_times": {"this_property": ["Our DFT code, HSE06 single point with band energies (12 atoms, 75 k-points, bands at 6 k-points): 70 s on 16 vCPUs (AMD EPYC).", "Our DFT code, r²SCAN single point with band energies (12 atoms, 147 k-points, bands at 4 k-points): 12 s on 4 vCPUs (Intel Xeon Platinum 8259CL).", "Our DFT code, r²SCAN DFPT Γ-point phonons, permittivity and Born charges with their ground state (12 atoms, 75 k-points, further k-points of its own for the field's response): 65 s on 4 vCPUs (Intel Xeon 6975P-C).", "pydefect, finite-size charge corrections, 179 runs: 2 to 4 s each on 4 vCPUs (AMD EPYC), summing to 6.6 min.", "Its runs, timed or not, include those on the perfect crystal, and any on an element, but not those behind its hull of competing phases."]}}